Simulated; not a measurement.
{"formula": "La2Pt6SiSb", "space_group": "Pmmn", "property": "orbital make-up of the electronic states", "method": {"name": "r²SCAN, with Löwdin's projections of the states", "program": "our DFT code", "known_error": "In our tests on 61 crystals, our DFT code and VASP agreed within 0.05 eV on a centre and 1 point on a share nine times in ten, but another choice of orbitals often changes a share by 10 to 60% of itself, and typically moves a centre by 0.1 eV, or by 0.3 for an early metal's d and 0.7 for a metal's p."}, "notes": ["Our DFT code projects the states on free atoms' orbitals, made orthogonal by Löwdin's method, and our own script averages over energy, so counts and shares are approximate.", "A shell's centre is the mean energy of the middle 80% of its filled states, over all its element's atoms, and its marks are the means around their 10% and 90% points. Its count includes its share of the bonds, so a formally empty shell has one too.", "Energies are from the Fermi level, and states are counted down to −12 eV, or −17 for La 5d, Si 3p, Sb 5s and Sb 5p. A shell may have gaps between its marks, so its centre is a mean and needn't be a level. Weight in a distant band can pull a mark far out, and the centre too.", "Densities of states are of both spins, and are converged to about 5%, except beside narrow peaks and in dips. Those at the Fermi level are averaged over about 0.1 eV, so beside a steep edge they take in its tail.", "The rest of the states lies in shells that aren't named, such as most elements' outer s, or in no orbital, as between the atoms. Most metals' empty p shells aren't projected on, so their neighbours' counts and shares take in part of that weight.", "The d shell of La is wide enough to take in part of the neighbours' states, so its weight in the filled states and at the Fermi level can be too high.", "The f shell of La is empty in the free atom, so its count is mixed in from other states, and its weight in the filled states and at the Fermi level depends much on the projection.", "These states are calculated without spin–orbit coupling, which would split Pt 5d and Sb 5p."], "structure": {"origin_choice": 2, "cell": {"a": 5.564, "b": 8.628, "c": 8.707}, "sites": [["La", "4e", 0.25, 0.5036, 0.2327], ["Pt", "4e", 0.25, 0.0005, 0.6091], ["Pt", "4f", 0.0072, 0.25, 0.9663], ["Pt", "4f", 0.5024, 0.25, 0.5085], ["Si", "2a", 0.25, 0.25, 0.7416], ["Sb", "2b", 0.25, 0.75, 0.781]], "relaxed_in": "r²SCAN", "starting_structure": "a calculated one from the Alexandria database"}, "values": {"filled_shells": {"La 5d": {"electrons_per_atom": 1.9, "centre_eV": -3.18, "lower_mark_eV": -6.5, "upper_mark_eV": -0.5}, "La 4f": {"electrons_per_atom": 0.2, "centre_eV": -2.47, "lower_mark_eV": -4.9, "upper_mark_eV": -0.5}, "Pt 5d": {"electrons_per_atom": 9.0, "centre_eV": -3.5, "lower_mark_eV": -5.7, "upper_mark_eV": -1.7}, "Si 3p": {"electrons_per_atom": 2.8, "centre_eV": -4.41, "lower_mark_eV": -7.1, "upper_mark_eV": -0.9}, "Sb 5s": {"electrons_per_atom": 1.5, "centre_eV": -10.36, "lower_mark_eV": -11.4, "upper_mark_eV": -3.9}, "Sb 5p": {"electrons_per_atom": 3.4, "centre_eV": -4.05, "lower_mark_eV": -6.9, "upper_mark_eV": -0.7}}, "states_at_the_fermi_level_per_eV_per_atom": 0.36, "mean_states_per_eV_per_atom_in_ranges_from_the_fermi_level": {"−1.5 to 0 eV": 0.44, "−0.3 to 0 eV": 0.41, "0 to 0.3 eV": 0.36, "0 to 1.5 eV": 0.48}, "shares_at_the_fermi_level_percent": {"Pt 5d": 38, "La 5d": 23, "Sb 5p": 8, "Si 3p": 6, "La 4f": 2, "Sb 5s": 1, "the rest": 22}, "states_at_the_fermi_level_per_eV_per_atom_of_its_element": {"La 5d": 0.4, "La 4f": 0.044, "Pt 5d": 0.22, "Si 3p": 0.21, "Sb 5s": 0.037, "Sb 5p": 0.29}}, "ground_state": {"method": "r²SCAN", "program": "our DFT code", "energy_above_hull_meV_per_atom": 57, "magnetic_order": "none"}, "notes_on_the_results": {"notes": ["Within 1.5 eV of the Fermi level the density of states, per eV and atom and averaged over about 0.1 eV, is highest (0.71) at +1.25 eV. Within 1.5 eV of the Fermi level it is lowest (0.32) at +0.70 eV."]}, "run_times": {"this_property": ["Our DFT code, r²SCAN single point with density of states (20 atoms, 112 k-points, 768-point k-mesh for the density of states): 2.3 min on 16 vCPUs (Intel Xeon)."]}}